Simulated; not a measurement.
{"series": "I2* → 2 I*, on the clean faces of conductors", "what_changes": "the face", "about": "These values are gathered from the members' own records, and the series may have further members that aren't given here. A pair of members is compared in the methods that have both. The methods disagree on it if two put it in opposite orders, each by more than any stated margin, and it's otherwise too close to tell if one is within that margin. Signs are counted likewise. A percentage is null where the mean size is within the margin. Agreement between methods doesn't show that they're right.", "quantities": [{"quantity": "the reaction's energy, in eV", "methods_and_checks": ["Plane-wave PAW DFT. rev-vdW-DF2 made the structures and vibrations, from starts that learned potentials proposed, and r²SCAN+rVV10, optB88-vdW and RPBE are single points on those structures. optB88-vdW is close kin to rev-vdW-DF2, so their agreement shows little, and RPBE has no dispersion, so it binds large fragments too weakly. A star marks what is adsorbed. Each fragment is alone in its cell on a clean face, where a film that grows is crowded and rough. Energies are electronic, with no zero-point energy unless they say so. Against 9 binding energies of H, O and small molecules on Ru, Rh and Ir, derived from measurements, the mean absolute error was 0.33 eV (29% of the mean size) in rev-vdW-DF2, 0.49 (43%) in r²SCAN+rVV10, 0.33 (29%) in optB88-vdW and 0.29 (25%) in RPBE. In rev-vdW-DF2, all of them were too strong. RPBE's error is mostly that of NH₃ and two alkanes, which it binds too weakly or not at all. In rev-vdW-DF2, 7 differences between them of over 0.2 eV (0.61 on average) were 25% off, and 100% had the right sign. So rev-vdW-DF2 missed our pass mark (0.2 eV and 25%, with differences under 50% off and 85% right in sign). Trends between faces are barely tested. No measured case had a halogen, a precursor or a large ligand, or was on Mo or a compound."], "members": [{"member": "Al₃Ta(110)", "rev-vdW-DF2": -2.09, "r²SCAN+rVV10": -2.22, "optB88-vdW": -2.11, "RPBE": -1.96}, {"member": "CoSi₂(111)", "rev-vdW-DF2": -1.68, "r²SCAN+rVV10": -1.98, "optB88-vdW": -1.59, "RPBE": -1.39}, {"member": "D0₂₃-ZrAl₃(110)", "rev-vdW-DF2": -2.43, "r²SCAN+rVV10": -2.65, "optB88-vdW": -2.42, "RPBE": -2.28}, {"member": "IrSi(011)", "rev-vdW-DF2": -1.74, "r²SCAN+rVV10": -1.94, "optB88-vdW": -1.82, "RPBE": -1.72}, {"member": "MnP-type RhSi(011)", "rev-vdW-DF2": -1.74, "r²SCAN+rVV10": -1.85, "optB88-vdW": -1.69, "RPBE": -1.22}, {"member": "NbSi₂(10-12)", "rev-vdW-DF2": -2.66, "r²SCAN+rVV10": -2.96, "optB88-vdW": -2.58, "RPBE": -2.22}, {"member": "NiSi(111)", "rev-vdW-DF2": -2.37, "r²SCAN+rVV10": -2.68, "optB88-vdW": -2.39, "RPBE": -2.16}, {"member": "NiSi₂(111)", "rev-vdW-DF2": -1.84, "r²SCAN+rVV10": -2.14, "optB88-vdW": -1.88, "RPBE": -1.69}, {"member": "TaSi₂(10-12)", "note": "I* moves an atom of the slab by 1.39 Å, so it doesn't simply lie on the face as that was cut.", "rev-vdW-DF2": -2.58, "r²SCAN+rVV10": -2.81, "optB88-vdW": -2.53, "RPBE": -1.78}, {"member": "tetragonal MoSi₂(112)", "rev-vdW-DF2": -1.93, "r²SCAN+rVV10": -2.11, "optB88-vdW": -1.96, "RPBE": -1.86}, {"member": "tetragonal WSi₂(112)", "rev-vdW-DF2": -2.02, "r²SCAN+rVV10": -2.21, "optB88-vdW": -2.04, "RPBE": -1.93}, {"member": "γ-TiAl(110)", "rev-vdW-DF2": -1.66, "r²SCAN+rVV10": -1.79, "optB88-vdW": -1.67, "RPBE": -1.48}], "agreement": {"margin": 0.05, "all methods but RPBE": {"on_each_member's_sign": {"agree": 12, "disagree": 0}, "on_each_pair's_order": {"agree": 57, "disagree": 2, "too_close_to_tell": 7}}, "all methods": {"on_each_member's_sign": {"agree": 12, "disagree": 0}, "on_each_pair's_order": {"agree": 50, "disagree": 9, "too_close_to_tell": 7}}, "r²SCAN+rVV10 against rev-vdW-DF2": {"on_each_member's_sign": {"agree": 12, "disagree": 0}, "on_each_pair's_order": {"agree": 59, "disagree": 1, "too_close_to_tell": 6}, "mean_difference": -0.217, "mean_absolute_difference_as_percent_of_the_mean_size": 10.5, "mean_absolute_difference_in_changes_between_members_as_percent_of_their_mean_size": 20.3}, "optB88-vdW against rev-vdW-DF2": {"on_each_member's_sign": {"agree": 12, "disagree": 0}, "on_each_pair's_order": {"agree": 61, "disagree": 0, "too_close_to_tell": 5}, "mean_difference": 0.005, "mean_absolute_difference_as_percent_of_the_mean_size": 2.0, "mean_absolute_difference_in_changes_between_members_as_percent_of_their_mean_size": 14.2}, "RPBE against rev-vdW-DF2": {"on_each_member's_sign": {"agree": 12, "disagree": 0}, "on_each_pair's_order": {"agree": 54, "disagree": 8, "too_close_to_tell": 4}, "mean_difference": 0.254, "mean_absolute_difference_as_percent_of_the_mean_size": 12.3, "mean_absolute_difference_in_changes_between_members_as_percent_of_their_mean_size": 57.6}}}, {"quantity": "the barrier, as the rise from the reactants to the highest of them, the top and the products, in eV", "methods_and_checks": ["Plane-wave PAW DFT. rev-vdW-DF2 made the structures and vibrations, from starts that learned potentials proposed, and r²SCAN+rVV10, optB88-vdW and RPBE are single points on those structures. optB88-vdW is close kin to rev-vdW-DF2, so their agreement shows little, and RPBE has no dispersion, so it binds large fragments too weakly. A star marks what is adsorbed. Each fragment is alone in its cell on a clean face, where a film that grows is crowded and rough. Energies are electronic, with no zero-point energy unless they say so. Against 15 barriers of small molecules on Ru, Rh, Ir and NiAl, derived from measurements (three are those of functionals that match molecular beams, one of them RPBE), the mean absolute error was 0.41 eV (46% of the mean size) in rev-vdW-DF2, 0.50 (55%) in r²SCAN+rVV10, 0.35 (39%) in optB88-vdW and 0.16 (18%) in RPBE. On average rev-vdW-DF2 put the 7 from the gas 0.56 eV (77%) too low, the 5 splittings on the surface 0.29 eV (31%) too low and the 3 recombinations 0.28 eV (22%) too high. In rev-vdW-DF2, 29 differences between them of over 0.2 eV (0.87 on average) were 58% off, and 86% had the right sign. So rev-vdW-DF2 missed our pass mark (0.2 eV and 25%, with differences under 50% off and 85% right in sign). RPBE met it. Trends between faces are barely tested. No measured case had a halogen, a precursor or a large ligand, or was on Mo or a silicide."]}]}